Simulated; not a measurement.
{"material": "MgSe/In₀.₁₂₅Al₀.₈₇₅As₀.₈₁₂₅Sb₀.₁₈₇₅ on InP(110)", "family": "junctions between semiconductors of different families", "design": {"substrate": "InP", "face": "110", "first": "MgSe", "second": "In0.125Al0.875As0.8125Sb0.1875"}, "junction": "MgSe/In₀.₁₂₅Al₀.₈₇₅As₀.₈₁₂₅Sb₀.₁₈₇₅ on InP(110)", "substrate": "InP", "face": "110", "method": "VASP. Each layer is strained to the substrate's lattice and relaxed in r²SCAN+rVV10. Its band edges are HSE06's, plus the shift that spin–orbit coupling gives the valence edge in r²SCAN. A superlattice of the two, relaxed in r²SCAN, lines them up. An alloy's conduction edge is the centre of its lowest unfolded valley. Its valence edge comes from the centre of its cell's three top levels, split again by the standard three-band formula, with its parents' calculated splitting under this strain and the cell's own strength of spin–orbit coupling.", "check_against_measurements": {"summary": "Against 14 measured junctions between families, the barrier for holes missed by 0.38 eV on average and by up to 0.75. Ten have germanium or its tin alloy as one side, six of them from one laboratory, and all ten steps came out too large in size. Only two join a III–V to a II–VI, and both came out about 0.2 eV too small. The other two, with silicon and copper chloride, came out 0.6 eV too small, and silicon-rich layers were left out of these rules after that was seen. Ten were measured on (001), where the offset depends on the interface's make-up, and all were calculated on (110). Barriers for electrons missed by 0.34 on average, their changes were no better than predicting none, and the gaps weren't scored.", "properties": {"barrier for holes": {"bar": "missed, with values 0.38 eV off on average against a bar of 0.34, though its error in a change is 0.17 where predicting no change has 0.49", "least_change_taken_as_resolved": "0.65 eV"}}, "failed": {"barrier for electrons": "an error in a change of 0.34 eV, against a bar of 0.17 and 0.33 for predicting no change"}}, "limits": "The atoms are at rest and the interfaces abrupt. Each layer is taken as coherent and uniform, whether or not it could be grown so. This method's gaps are mostly too small, by up to about 0.3 eV in cubic III–V compounds, 0.5 in cubic II–VI ones and 0.9 in ZnO, so it can close a narrow gap that is really open. Real interfaces between families mix and dope each other, which is left out. Against the centre of the top levels in cells of 256 atoms, in r²SCAN without spin–orbit coupling, an alloy's valence edge was mostly within 0.04 eV, but up to 0.12 too low in alloys of very unlike anions, whose highest, partly localised level lay up to 0.18 above it. The small cell also mixes the valleys, so the conduction edge can lie 0.3 eV above the cell's lowest level, and is then uncertain by about 0.1.", "definition": "A barrier is the step in energy that a carrier meets in passing from the first layer into the second, as the mean of the superlattice's two interfaces. For electrons it is the second layer's conduction edge less the first's, and for holes the first layer's valence edge less the second's.", "barriers_eV": {"HSE06": {"electrons": 0.028, "holes": -1.871}, "HSE06 with spin–orbit coupling": {"electrons": 0.028, "holes": -1.849}}, "alignment_as_calculated": "of type II, with electrons in the first layer and holes in the second, whose edges lie 1.68 eV apart, though its smaller barrier is near enough to zero for the method's error to change the type", "first_layer": {"material": "MgSe", "cell": "four atoms", "unstrained_a_by_Vegards_law_A": 5.934, "mean_strain_in_plane_percent": -0.83, "strain_along_growth_axis_percent": 0.78, "mean_tensile_stress_in_plane_GPa": -0.6, "mean_bond_lengths_A": {"Mg–Se": 2.562}, "band_gap_eV": {"HSE06": 3.644, "HSE06 with spin–orbit coupling": 3.533}, "HSE06_valleys_above_conduction_edge_eV": {"Γ": [-0.0], "X": [0.62, 0.62, 0.6], "Δ": [0.81, 0.81, 0.79], "L": [1.65, 1.65, 1.58, 1.58]}, "r2SCAN_splitting_of_top_two_valence_bands_eV": 0.054, "structure_before_relaxing": {"cell_A": [[4.161, 0.0, 0.0], [0.0, 5.885, 0.0], [0.0, 0.0, 4.217]], "symbols": ["Mg", "Se", "Mg", "Se"], "positions_A": [[0.0, 0.0, 1.054], [0.0, 1.471, 3.163], [2.081, 2.942, 3.163], [2.081, 4.414, 1.054]]}, "structure_after_relaxing": {"cell_A": [[4.161, 0.0, 0.0], [0.0, 5.885, 0.0], [0.0, 0.0, 4.229]], "symbols": ["Mg", "Se", "Mg", "Se"], "positions_A": [[-0.0, 0.008, 1.057], [0.0, 1.463, 3.172], [2.081, 2.95, 3.172], [2.081, 4.406, 1.057]]}}, "second_layer": {"material": "In0.125Al0.875As0.8125Sb0.1875", "cell": "one special quasirandom structure of 32 atoms", "unstrained_a_by_Vegards_law_A": 5.81, "mean_strain_in_plane_percent": 1.29, "strain_along_growth_axis_percent": -0.84, "mean_tensile_stress_in_plane_GPa": 1.9, "mean_bond_lengths_A": {"Al–As": 2.488, "Al–Sb": 2.636, "In–As": 2.63, "In–Sb": 2.746}, "band_gap_eV": {"HSE06": 1.801, "HSE06 with spin–orbit coupling": 1.712}, "HSE06_valleys_above_conduction_edge_eV": {"X": [0.01, 0.01, 0.0], "Γ": [0.08], "Δ": [0.1, 0.08, 0.1], "L": [0.28, 0.28, 0.49, 0.46]}, "splitting_of_top_two_valence_bands_from_its_parents_under_this_strain_eV": 0.11, "small_cells_own_highest_level_above_the_valence_edge_eV": 0.051, "structure_before_relaxing": {"cell_A": [[8.323, 0.0, 0.0], [0.0, 11.77, 0.0], [0.0, 0.0, 8.154]], "symbols": ["In", "Sb", "Al", "As", "Al", "As", "In", "As", "Al", "Sb", "Al", "As", "Al", "As", "Al", "As", "Al", "As", "Al", "As", "Al", "As", "Al", "Sb", "Al", "As", "Al", "As", "Al", "As", "Al", "As"], "positions_A": [[0.0, 0.0, 1.019], [0.0, 1.471, 3.058], [2.081, 2.942, 3.058], [2.081, 4.414, 1.019], [0.0, 0.0, 5.096], [0.0, 1.471, 7.134], [2.081, 2.942, 7.134], [2.081, 4.414, 5.096], [0.0, 5.885, 1.019], [0.0, 7.356, 3.058], [2.081, 8.828, 3.058], [2.081, 10.299, 1.019], [0.0, 5.885, 5.096], [0.0, 7.356, 7.134], [2.081, 8.828, 7.134], [2.081, 10.299, 5.096], [4.161, 0.0, 1.019], [4.161, 1.471, 3.058], [6.242, 2.942, 3.058], [6.242, 4.414, 1.019], [4.161, 0.0, 5.096], [4.161, 1.471, 7.134], [6.242, 2.942, 7.134], [6.242, 4.414, 5.096], [4.161, 5.885, 1.019], [4.161, 7.356, 3.058], [6.242, 8.828, 3.058], [6.242, 10.299, 1.019], [4.161, 5.885, 5.096], [4.161, 7.356, 7.134], [6.242, 8.828, 7.134], [6.242, 10.299, 5.096]]}, "structure_after_relaxing": {"cell_A": [[8.323, 0.0, 0.0], [0.0, 11.77, 0.0], [0.0, 0.0, 8.148]], "symbols": ["In", "Sb", "Al", "As", "Al", "As", "In", "As", "Al", "Sb", "Al", "As", "Al", "As", "Al", "As", "Al", "As", "Al", "As", "Al", "As", "Al", "Sb", "Al", "As", "Al", "As", "Al", "As", "Al", "As"], "positions_A": [[0.0, -0.152, 0.966], [0.022, 1.544, 3.126], [2.198, 3.046, 3.054], [2.114, 4.513, 1.069], [-0.017, -0.114, 5.164], [-0.083, 1.44, 7.056], [2.112, 2.919, 7.119], [2.13, 4.525, 5.032], [-0.012, 5.825, 0.94], [0.002, 7.422, 3.038], [2.194, 8.901, 3.062], [2.219, 10.225, 0.992], [0.091, 5.91, 5.179], [0.017, 7.397, 7.154], [2.117, 8.802, 7.134], [2.114, 10.308, 5.13], [4.162, -0.033, 1.015], [4.139, 1.451, 3.039], [6.123, 2.952, 2.956], [6.204, 4.426, 0.971], [4.175, -0.011, 5.1], [4.241, 1.366, 7.147], [6.21, 2.844, 7.204], [6.206, 4.445, 5.118], [4.168, 5.925, 1.005], [4.152, 7.386, 3.048], [6.122, 8.874, 3.076], [6.105, 10.199, 1.003], [4.086, 6.006, 5.097], [4.146, 7.376, 7.135], [6.206, 8.779, 7.118], [6.204, 10.284, 5.117]]}}, "superlattice_before_relaxing": {"cell_A": [[8.323, 0.0, 0.0], [0.0, 11.77, 0.0], [0.0, 0.0, 33.211]], "symbols": ["Mg", "Se", "Mg", "Se", "Mg", "Se", "Mg", "Se", "Mg", "Se", "Mg", "Se", "Mg", "Se", "Mg", "Se", "Mg", "Se", "Mg", "Se", "Mg", "Se", "Mg", "Se", "Mg", "Se", "Mg", "Se", "Mg", "Se", "Mg", "Se", "Mg", "Se", "Mg", "Se", "Mg", "Se", "Mg", "Se", "Mg", "Se", "Mg", "Se", "Mg", "Se", "Mg", "Se", "Mg", "Se", "Mg", "Se", "Mg", "Se", "Mg", "Se", "Mg", "Se", "Mg", "Se", "Mg", "Se", "Mg", "Se", "In", "Sb", "Al", "As", "Al", "As", "In", "As", "Al", "Sb", "Al", "As", "Al", "As", "Al", "As", "Al", "As", "Al", "As", "Al", "As", "Al", "Sb", "Al", "As", "Al", "As", "Al", "As", "Al", "As", "In", "Sb", "Al", "As", "Al", "As", "In", "As", "Al", "Sb", "Al", "As", "Al", "As", "Al", "As", "Al", "As", "Al", "As", "Al", "As", "Al", "Sb", "Al", "As", "Al", "As", "Al", "As", "Al", "As"], "positions_A": [[0.0, 0.008, 1.057], [0.0, 1.463, 3.172], [2.081, 2.95, 3.172], [2.081, 4.406, 1.057], [0.0, 0.008, 5.286], [0.0, 1.463, 7.4], [2.081, 2.95, 7.4], [2.081, 4.406, 5.286], [0.0, 0.008, 9.515], [0.0, 1.463, 11.629], [2.081, 2.95, 11.629], [2.081, 4.406, 9.515], [0.0, 0.008, 13.743], [0.0, 1.463, 15.858], [2.081, 2.95, 15.858], [2.081, 4.406, 13.743], [0.0, 5.893, 1.057], [0.0, 7.348, 3.172], [2.081, 8.835, 3.172], [2.081, 10.291, 1.057], [0.0, 5.893, 5.286], [0.0, 7.348, 7.4], [2.081, 8.835, 7.4], [2.081, 10.291, 5.286], [0.0, 5.893, 9.515], [0.0, 7.348, 11.629], [2.081, 8.835, 11.629], [2.081, 10.291, 9.515], [0.0, 5.893, 13.743], [0.0, 7.348, 15.858], [2.081, 8.835, 15.858], [2.081, 10.291, 13.743], [4.161, 0.008, 1.057], [4.161, 1.463, 3.172], [6.242, 2.95, 3.172], [6.242, 4.406, 1.057], [4.161, 0.008, 5.286], [4.161, 1.463, 7.4], [6.242, 2.95, 7.4], [6.242, 4.406, 5.286], [4.161, 0.008, 9.515], [4.161, 1.463, 11.629], [6.242, 2.95, 11.629], [6.242, 4.406, 9.515], [4.161, 0.008, 13.743], [4.161, 1.463, 15.858], [6.242, 2.95, 15.858], [6.242, 4.406, 13.743], [4.161, 5.893, 1.057], [4.161, 7.348, 3.172], [6.242, 8.835, 3.172], [6.242, 10.291, 1.057], [4.161, 5.893, 5.286], [4.161, 7.348, 7.4], [6.242, 8.835, 7.4], [6.242, 10.291, 5.286], [4.161, 5.893, 9.515], [4.161, 7.348, 11.629], [6.242, 8.835, 11.629], [6.242, 10.291, 9.515], [4.161, 5.893, 13.743], [4.161, 7.348, 15.858], [6.242, 8.835, 15.858], [6.242, 10.291, 13.743], [0.0, 11.618, 17.881], [0.022, 1.544, 20.041], [2.198, 3.046, 19.969], [2.114, 4.513, 17.984], [8.305, 11.656, 22.079], [8.24, 1.44, 23.971], [2.112, 2.919, 24.034], [2.13, 4.525, 21.947], [8.31, 5.825, 17.855], [0.002, 7.422, 19.953], [2.194, 8.901, 19.977], [2.219, 10.225, 17.907], [0.091, 5.91, 22.094], [0.017, 7.397, 24.069], [2.117, 8.802, 24.049], [2.114, 10.308, 22.045], [4.162, 11.737, 17.93], [4.139, 1.451, 19.954], [6.123, 2.952, 19.87], [6.204, 4.426, 17.886], [4.175, 11.759, 22.015], [4.241, 1.366, 24.062], [6.21, 2.844, 24.119], [6.206, 4.445, 22.033], [4.168, 5.925, 17.92], [4.152, 7.386, 19.963], [6.122, 8.874, 19.991], [6.105, 10.199, 17.918], [4.086, 6.006, 22.012], [4.146, 7.376, 24.049], [6.206, 8.779, 24.033], [6.204, 10.284, 22.032], [0.0, 11.618, 26.029], [0.022, 1.544, 28.189], [2.198, 3.046, 28.117], [2.114, 4.513, 26.132], [8.305, 11.656, 30.227], [8.24, 1.44, 32.119], [2.112, 2.919, 32.182], [2.13, 4.525, 30.095], [8.31, 5.825, 26.003], [0.002, 7.422, 28.101], [2.194, 8.901, 28.125], [2.219, 10.225, 26.055], [0.091, 5.91, 30.242], [0.017, 7.397, 32.217], [2.117, 8.802, 32.197], [2.114, 10.308, 30.193], [4.162, 11.737, 26.078], [4.139, 1.451, 28.102], [6.123, 2.952, 28.018], [6.204, 4.426, 26.034], [4.175, 11.759, 30.163], [4.241, 1.366, 32.21], [6.21, 2.844, 32.267], [6.206, 4.445, 30.181], [4.168, 5.925, 26.068], [4.152, 7.386, 28.111], [6.122, 8.874, 28.139], [6.105, 10.199, 26.066], [4.086, 6.006, 30.16], [4.146, 7.376, 32.197], [6.206, 8.779, 32.181], [6.204, 10.284, 30.18]]}, "superlattice_after_relaxing": {"cell_A": [[8.323, 0.0, 0.0], [0.0, 11.77, 0.0], [0.0, 0.0, 33.211]], "symbols": ["Mg", "Se", "Mg", "Se", "Mg", "Se", "Mg", "Se", "Mg", "Se", "Mg", "Se", "Mg", "Se", "Mg", "Se", "Mg", "Se", "Mg", "Se", "Mg", "Se", "Mg", "Se", "Mg", "Se", "Mg", "Se", "Mg", "Se", "Mg", "Se", "Mg", "Se", "Mg", "Se", "Mg", "Se", "Mg", "Se", "Mg", "Se", "Mg", "Se", "Mg", "Se", "Mg", "Se", "Mg", "Se", "Mg", "Se", "Mg", "Se", "Mg", "Se", "Mg", "Se", "Mg", "Se", "Mg", "Se", "Mg", "Se", "In", "Sb", "Al", "As", "Al", "As", "In", "As", "Al", "Sb", "Al", "As", "Al", "As", "Al", "As", "Al", "As", "Al", "As", "Al", "As", "Al", "Sb", "Al", "As", "Al", "As", "Al", "As", "Al", "As", "In", "Sb", "Al", "As", "Al", "As", "In", "As", "Al", "Sb", "Al", "As", "Al", "As", "Al", "As", "Al", "As", "Al", "As", "Al", "As", "Al", "Sb", "Al", "As", "Al", "As", "Al", "As", "Al", "As"], "positions_A": [[-0.009, -0.098, 1.096], [0.005, 1.321, 3.221], [2.084, 2.815, 3.176], [2.077, 4.373, 1.129], [0.005, -0.149, 5.308], [0.001, 1.316, 7.402], [2.084, 2.801, 7.406], [2.084, 4.254, 5.298], [0.001, -0.151, 9.495], [0.001, 1.312, 11.588], [2.085, 2.795, 11.614], [2.084, 4.26, 9.512], [-0.001, -0.133, 13.698], [-0.001, 1.438, 15.716], [2.088, 2.93, 15.897], [2.084, 4.272, 13.703], [-0.007, 5.878, 1.002], [-0.009, 7.199, 3.208], [2.084, 8.656, 3.158], [2.08, 10.16, 1.039], [0.001, 5.736, 5.306], [-0.001, 7.2, 7.408], [2.084, 8.684, 7.382], [2.085, 10.132, 5.262], [-0.0, 5.745, 9.519], [-0.0, 7.212, 11.624], [2.081, 8.697, 11.613], [2.083, 10.138, 9.495], [-0.001, 5.743, 13.722], [-0.006, 7.208, 15.862], [2.1, 8.735, 15.891], [2.074, 10.136, 13.734], [4.172, -0.104, 1.041], [4.16, 1.311, 3.184], [6.242, 2.799, 3.172], [6.245, 4.279, 1.044], [4.158, -0.138, 5.298], [4.161, 1.307, 7.415], [6.239, 2.799, 7.391], [6.24, 4.253, 5.279], [4.161, -0.142, 9.532], [4.16, 1.295, 11.661], [6.238, 2.791, 11.597], [6.239, 4.258, 9.497], [4.16, -0.153, 13.787], [4.162, 1.375, 15.897], [6.233, 2.933, 15.87], [6.238, 4.272, 13.68], [4.167, 5.861, 0.979], [4.171, 7.191, 3.187], [6.24, 8.673, 3.171], [6.246, 10.121, 1.019], [4.162, 5.741, 5.296], [4.163, 7.198, 7.403], [6.24, 8.688, 7.386], [6.24, 10.145, 5.271], [4.162, 5.752, 9.52], [4.161, 7.213, 11.631], [6.241, 8.697, 11.619], [6.24, 10.138, 9.501], [4.162, 5.74, 13.726], [4.164, 7.197, 15.87], [6.219, 8.753, 15.91], [6.247, 10.137, 13.74], [0.014, 11.683, 17.934], [0.017, 1.699, 20.022], [2.195, 3.202, 19.963], [2.124, 4.553, 17.919], [8.301, 11.803, 22.073], [8.238, 1.584, 23.976], [2.108, 3.069, 24.029], [2.126, 4.68, 21.943], [8.323, 5.839, 17.924], [0.008, 7.58, 19.91], [2.196, 9.069, 19.98], [2.248, 10.342, 17.899], [0.089, 6.072, 22.069], [0.016, 7.545, 24.056], [2.114, 8.953, 24.058], [2.111, 10.457, 22.057], [4.15, 11.864, 17.994], [4.133, 1.612, 19.968], [6.116, 3.106, 19.867], [6.195, 4.556, 17.892], [4.177, 11.9, 22.017], [4.242, 1.517, 24.057], [6.212, 2.996, 24.127], [6.21, 4.593, 22.038], [4.157, 5.964, 18.004], [4.146, 7.54, 19.952], [6.12, 9.038, 19.98], [6.08, 10.362, 17.926], [4.088, 6.157, 22.007], [4.145, 7.526, 24.048], [6.207, 8.928, 24.041], [6.205, 10.421, 22.04], [0.001, 11.778, 26.056], [0.018, 1.699, 28.231], [2.197, 3.2, 28.125], [2.112, 4.659, 26.133], [8.303, 11.804, 30.274], [8.237, 1.451, 32.272], [2.083, 2.916, 32.077], [2.131, 4.673, 30.123], [8.311, 5.973, 25.992], [0.003, 7.556, 28.097], [2.196, 9.039, 28.131], [2.219, 10.374, 26.067], [0.089, 6.061, 30.254], [0.021, 7.542, 32.206], [2.091, 8.908, 32.121], [2.116, 10.472, 30.185], [4.163, 11.888, 26.074], [4.14, 1.608, 28.089], [6.12, 3.112, 28.046], [6.206, 4.574, 26.049], [4.179, 11.919, 30.147], [4.247, 1.454, 32.208], [6.237, 2.864, 32.233], [6.209, 4.585, 30.237], [4.168, 6.069, 26.064], [4.154, 7.518, 28.111], [6.123, 9.012, 28.139], [6.107, 10.349, 26.073], [4.092, 6.172, 30.187], [4.143, 7.545, 32.199], [6.233, 8.865, 32.093], [6.205, 10.439, 30.168]]}, "run_times": ["r²SCAN+rVV10 relaxation of a strained layer in VASP, 2 runs (4 to 32 atoms): 126 to 1,285 s each on 16 vCPUs (Intel Xeon).", "r²SCAN and HSE06 levels of a strained layer in VASP, 2 runs (4 to 32 atoms): 70 to 915 s each on 16 vCPUs (AMD EPYC, Intel Xeon).", "r²SCAN levels of a strained layer, without and with spin–orbit coupling, in VASP, 2 runs (4 to 32 atoms): 43 to 355 s each on 16 vCPUs (Intel Xeon).", "r²SCAN relaxation of the superlattice in VASP (128 atoms): 2,083 s on 60 vCPUs (Intel Xeon)."]}